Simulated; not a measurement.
{"formula": "MgZrPt", "space_group": "Pnma", "property": "orbital make-up of the electronic states", "method": {"name": "r²SCAN, with Löwdin's projections of the states", "program": "our DFT code", "known_error": "In our tests on 61 crystals, our DFT code and VASP agreed within 0.05 eV on a centre and 1 point on a share nine times in ten, but another choice of orbitals often changes a share by 10 to 60% of itself, and typically moves a centre by 0.1 eV, or by 0.3 for an early metal's d and 0.7 for a metal's p."}, "notes": ["Our DFT code projects the states on free atoms' orbitals, made orthogonal by Löwdin's method, and our own script averages over energy, so counts and shares are approximate.", "A shell's centre is the mean energy of the middle 80% of its filled states, over all its element's atoms, and its marks are the means around their 10% and 90% points. Its count includes its share of the bonds, so a formally empty shell has one too.", "Energies are from the Fermi level, and states are counted down to −12 eV, or −17 for Zr 4d. A shell may have gaps between its marks, so its centre is a mean and needn't be a level. Weight in a distant band can pull a mark far out, and the centre too.", "Densities of states are of both spins, and are converged to about 5%, except beside narrow peaks and in dips. Those at the Fermi level are averaged over about 0.1 eV, so beside a steep edge they take in its tail.", "The rest of the states lies in shells that aren't named, such as most elements' outer s, or in no orbital, as between the atoms. Most metals' empty p shells aren't projected on, so their neighbours' counts and shares take in part of that weight.", "These states are calculated without spin–orbit coupling, which would split Pt 5d."], "values": {"filled_shells": {"Zr 4d": {"electrons_per_atom": 3.2, "centre_eV": -2.34, "lower_mark_eV": -4.9, "upper_mark_eV": -0.3}, "Pt 5d": {"electrons_per_atom": 9.0, "centre_eV": -4.02, "lower_mark_eV": -4.8, "upper_mark_eV": -3.1}}, "states_at_the_fermi_level_per_eV_per_atom": 0.64, "mean_states_per_eV_per_atom_in_ranges_from_the_fermi_level": {"−1.5 to 0 eV": 0.55, "−0.3 to 0 eV": 0.55, "0 to 0.3 eV": 0.65, "0 to 1.5 eV": 0.68}, "shares_at_the_fermi_level_percent": {"Zr 4d": 63, "Pt 5d": 11, "the rest": 26}, "states_at_the_fermi_level_per_eV_per_atom_of_its_element": {"Zr 4d": 1.21, "Pt 5d": 0.2}}, "structure": {"cell": {"a": 6.525, "b": 4.355, "c": 8.072}, "sites": [["Mg", "4c", 0.1381, 0.25, 0.0624], ["Zr", "4c", 0.0244, 0.25, 0.6738], ["Pt", "4c", 0.2267, 0.25, 0.3873]], "relaxed_in": "r²SCAN", "starting_structure": "a calculated one from the Alexandria database"}, "ground_state": {"method": "r²SCAN", "program": "our DFT code", "energy_above_hull_meV_per_atom": 36, "magnetic_order": "none"}, "notes_on_the_results": {"notes": ["Within 1.5 eV of the Fermi level the density of states, per eV and atom and averaged over about 0.1 eV, is highest (1.34) at +1.45 eV. Within 1.5 eV of the Fermi level it is lowest (0.22) at +1.05 eV.", "The remaining notes are on the crystal's structure and ground state.", "The crystal lies 36 meV per atom above another structure of this formula, one built by analogy with a form of CaPtGa, in space group Pnma too but with its atoms arranged differently."]}, "run_times": {"this_property": ["Our DFT code, r²SCAN single point with density of states (12 atoms, 240 k-points, 1,200-point k-mesh for the density of states): 27 s on 16 vCPUs (AMD EPYC)."]}}